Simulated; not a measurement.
{"formula": "TlPt2Se3", "space_group": "P-3m1", "property": "effective masses", "method": {"name": "r²SCAN without spin–orbit coupling or phonons, as the bare bands' conductivity masses, averaged over each edge's carriers at 300 K", "program": "The DFT code and BoltzTraP2 26.3.1", "known_error": "In our tests against HSE06 with spin–orbit coupling, r²SCAN's mean masses were 8% off for the electrons of 12 semiconductors and 13% off for the holes of nine, which were mostly too light."}, "notes": ["A carrier's mass is the harmonic mean over directions.", "The distance to the next band is the least at one k-point, among the states within 0.1 eV of the edge.", "Spin–orbit coupling on its heavy atoms can change the masses markedly.", "Coordinates of k are in the reciprocal axes of the conventional cell."], "caution": "Some of these results are doubtful; see the notes after them.", "values": {"electron_mass_mₑ": 0.39, "electron_masses_by_direction_mₑ": {"in the ab plane": 0.35, "along c": 0.53}, "electron_density_of_states_mass_mₑ": 0.73, "effective_density_of_conduction_states_at_300_K_per_cm3": 1.6e+19, "conduction_bottom_at": "H", "distance_to_the_next_conduction_band_eV": 0.36, "hole_mass_mₑ": 0.34, "hole_masses_by_direction_mₑ": {"in the ab plane": 0.63, "along c": 0.18}, "hole_density_of_states_mass_mₑ": 0.78, "effective_density_of_valence_states_at_300_K_per_cm3": 1.7e+19, "valence_top_at": "near k = (0, 0, 0.31)", "distance_to_the_next_valence_band_eV": 0.47}, "structure": {"cell": {"a": 7.465, "c": 6.019}, "sites": [["Tl", "2d", "1/3", "2/3", 0.3448], ["Pt", "1a", 0, 0, 0], ["Pt", "3e", 0.5, 0, 0], ["Se", "6i", 0.1695, 0.8305, 0.7916]], "relaxed_in": "r²SCAN", "starting_structure": "a calculated one from the Materials Project"}, "ground_state": {"method": "r²SCAN", "program": "dft", "energy_above_hull_meV_per_atom": 0, "magnetic_order": "none"}, "notes_on_the_results": {"notes": ["HSE06 puts the conduction bottom near k = (0, 0.43, 0.07), so the electrons' masses may differ from these.", "The remaining notes are on the crystal's structure and ground state.", "Without spin–orbit coupling, a narrow gap in r²SCAN of a compound of Sb, Te, Hg or Tl can be too wide as well as too narrow."]}, "run_times": {"this_property": ["r²SCAN single point with band energies, 2 runs (12 atoms, 5×5×5 k-mesh): 12 s (bands at 1 k-point) and 18 s (bands at 31 k-points) on 4 vCPUs (AMD EPYC).", "r²SCAN single point with band energies, 5 runs (12 atoms, 5×5×5 k-mesh): from 18 s (bands at 261 k-points) to 25 s (bands at 320 k-points) on 16 vCPUs (AMD EPYC), summing to 1.7 min.", "BoltzTraP2, band interpolation and Boltzmann transport (12 atoms, 3 bands, 717 irreducible k-points): 22 s on 4 vCPUs (AMD EPYC).", "Together these used 30 vCPU-minutes."]}}